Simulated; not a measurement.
{"formula": "ZnBeSe2", "space_group": "P-4m2", "property": "infrared spectrum", "method": {"name": "r²SCAN, from the harmonic vibrations at Γ and the Born charges", "program": "dft", "known_error": "In our tests of r²SCAN on 200 measured infrared and Raman lines of 41 crystals, half of the frequencies were within 1.6% and nine in ten within 7%, soft ones worst, but no intensity was compared with a measurement."}, "notes": ["By symmetry, the optical modes are A1, seen in Raman spectra alone; and 2B2 + 3E, seen in both Raman and infrared spectra.", "Only a few kinds of bond are examined in naming a mode's motion, so it may also stretch others.", "The lines are at their harmonic, transverse frequencies. Stability away from Γ wasn't calculated. Intensities are areas, averaged over directions and for a mole of the formula as it's written. A relative one has the largest as 100, and is null where symmetry forbids the line. Brackets give the direction of the field that is absorbed. Only the main shares of the kinetic energy are given.", "The remaining notes are on the crystal's structure and ground state.", "The gap in r²SCAN is typically 20 to 30% too narrow, by our tests."], "values": {"infrared_active_lines": 5, "strongest_line_cm-1": 423, "its_intensity_km_per_mol": 875, "total_intensity_km_per_mol": 1423, "highest_polar_longitudinal_frequency_cm-1": 543, "lines": [{"frequency_cm-1": 104, "symmetry": "E (⊥ c)", "relative_intensity": 2, "raman_active": true, "kinetic_energy": "Se 64%, Zn 31%"}, {"frequency_cm-1": 209, "symmetry": "A1", "relative_intensity": null, "raman_active": true, "kinetic_energy": "Se 100%"}, {"frequency_cm-1": 219, "symmetry": "E (⊥ c)", "relative_intensity": 13, "raman_active": true, "kinetic_energy": "Se 59%, Zn 41%"}, {"frequency_cm-1": 222, "symmetry": "B2 (∥ c)", "relative_intensity": 16, "raman_active": true, "kinetic_energy": "Zn 71%, Se 29%"}, {"frequency_cm-1": 423, "symmetry": "E (⊥ c)", "relative_intensity": 100, "raman_active": true, "kinetic_energy": "Be 91%", "motion": "stretches Be–Se"}, {"frequency_cm-1": 513, "symmetry": "B2 (∥ c)", "relative_intensity": 33, "raman_active": true, "kinetic_energy": "Be 96%", "motion": "stretches Be–Se"}]}, "structure": {"cell": {"a": 3.812, "c": 5.469}, "sites": [["Zn", "1a", 0, 0, 0], ["Be", "1c", 0.5, 0.5, 0.5], ["Se", "2g", 0, 0.5, 0.275]], "relaxed_in": "r²SCAN", "starting_structure": "a calculated one from the Open Quantum Materials Database"}, "ground_state": {"method": "r²SCAN", "program": "dft", "energy_above_hull_meV_per_atom": 27, "magnetic_order": "none"}, "notes_on_the_results": {"notes": ["The Born charges, as means over directions and each element's atoms, are 1.97 for Zn, 1.74 for Be and −1.86 for Se."]}, "run_times": {"this_property": ["r²SCAN DFPT Γ-point phonons, permittivity and Born charges with their ground state (4 atoms, 108 k-points, 256-point k-mesh for the density and further k-points of its own for the field's response): 32 s on 4 vCPUs (AMD EPYC)."]}}